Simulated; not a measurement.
{"formula": "Rb2LaCeO4", "space_group": "P2/m", "property": "electric field gradients and quadrupole couplings", "method": {"name": "r²SCAN+U (U = 1 eV on Ce)", "program": "dft", "known_error": "In our tests on 74 crystals, none a known magnet or with a U, 83 quadrupole couplings lay typically 10% from the measured ones, but small ones can be far off, and in four salts with nearly degenerate d orbitals Fe's Mössbauer splittings were mostly 1.6 to 3 times too large."}, "notes": ["The gradients are for atoms at rest. Vzz is the tensor's principal value of largest size. A coupling is the size of eQVzz/h, for the isotope's tabulated quadrupole moment Q (Stone, IAEA, INDC(NDS)-0833, 2021). A site's number counts its element's sites in the structure's order.", "Spin–orbit coupling is left out, which can move the gradients at and beside Ce. In our tests it moved some heavy elements' by next to nothing, and Bi's in Bi₂Se₃ by over half.", "The gradients are those of the magnetic state, whose order, uneven filling of the orbitals or slight distortion can give a site a gradient or an asymmetry that the structure's symmetry forbids. Where it makes a site's atoms differ, the largest is given. An NQR line leaves out the hyperfine field of that order, which would split it.", "The remaining notes are on the crystal's structure and ground state.", "In our tests on UO₂, CeO₂ and CeF₃, the gap in r²SCAN+U was about 1 to 3 eV too narrow (against the measured gaps in Chen and Kaltsoyannis, J. Phys. Chem. C 126, 11426, 2022; Lukens et al., Chemical Science, 2023; and Itoh et al., Journal of Luminescence, 2009).", "r²SCAN+U can choose the wrong magnetic order, or give one to a crystal that really has none."], "caution": "The crystal's structure or ground state is in some doubt; see the notes after the results.", "structure": {"cell": {"a": 6.426, "b": 3.711, "c": 6.875, "beta": 108.18}, "sites": [["Rb", "1a", 0, 0, 0], ["Rb", "1e", 0.5, 0.5, 0], ["La", "1f", 0, 0.5, 0.5], ["Ce", "1g", 0.5, 0, 0.5], ["O", "2m", 0.2305, 0, 0.6818], ["O", "2n", 0.2754, 0.5, 0.3181]], "relaxed_in": "r²SCAN+U (U = 1 eV on Ce)", "starting_structure": "a calculated one from the Alexandria database"}, "values": {"sites": {"Rb1": {"Vzz_1e21_V_per_m2": -8.3, "asymmetry": 0.05, "isotope": "87Rb", "quadrupole_coupling_size_MHz": 26.8, "highest_NQR_line_MHz": 13.4}, "Rb2": {"Vzz_1e21_V_per_m2": -8.95, "asymmetry": 0.07, "isotope": "87Rb", "quadrupole_coupling_size_MHz": 28.9, "highest_NQR_line_MHz": 14.5}, "La": {"Vzz_1e21_V_per_m2": 20.0, "asymmetry": 0.06, "Vzz_axis": "at 62° to its shortest bond (to O)", "isotope": "139La", "quadrupole_coupling_size_MHz": 99.4, "highest_NQR_line_MHz": 21.3}, "Ce": {"Vzz_1e21_V_per_m2": null}, "O1": {"Vzz_1e21_V_per_m2": 1.1, "asymmetry": 0.27, "isotope": "17O", "quadrupole_coupling_size_MHz": 0.678, "highest_NQR_line_MHz": 0.2}, "O2": {"Vzz_1e21_V_per_m2": 0.87, "asymmetry": 0.45, "isotope": "17O", "quadrupole_coupling_size_MHz": 0.536, "highest_NQR_line_MHz": 0.155}}}, "ground_state": {"method": "r²SCAN+U", "program": "dft", "energy_above_hull_meV_per_atom": 0, "magnetic_order": "antiferromagnetic"}, "notes_on_the_results": {"notes": ["In 10²¹ V/m², Vzz comes out as +16.5 (asymmetry 0.01) at Ce. That isn't given as a value, since the f shell may be partly filled, and this calculation can't be relied on for which of its orbitals are filled.", "The remaining notes are on the crystal's structure and ground state.", "The electrons with a U may settle in several states, and this is the lowest that a search found in this cell."]}, "run_times": {"this_property": ["r²SCAN+U single point with electric field gradients (16 atoms, 128 k-points, spin-polarised): 62 s on 16 vCPUs (Intel Xeon)."]}}